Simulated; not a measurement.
{"formula": "Hf2V3Ru", "space_group": "R-3m", "property": "orbital make-up of the electronic states", "method": {"name": "r²SCAN, with Löwdin's projections of the states", "program": "our DFT code", "known_error": "In our tests on 61 crystals, our DFT code and VASP agreed within 0.05 eV on a centre and 1 point on a share nine times in ten, but another choice of orbitals often changes a share by 10 to 60% of itself, and typically moves a centre by 0.1 eV, or by 0.3 for an early metal's d and 0.7 for a metal's p."}, "notes": ["Our DFT code projects the states on free atoms' orbitals, made orthogonal by Löwdin's method, and our own script averages over energy, so counts and shares are approximate.", "A shell's centre is the mean energy of the middle 80% of its filled states, over all its element's atoms, and its marks are the means around their 10% and 90% points. Its count includes its share of the bonds, so a formally empty shell has one too.", "Energies are from the Fermi level, and states are counted down to −12 eV, or −17 for Hf 5d and V 3d. A shell may have gaps between its marks, so its centre is a mean and needn't be a level. Weight in a distant band can pull a mark far out, and the centre too.", "Densities of states are of both spins, and are converged to about 5%, except beside narrow peaks and in dips. Those at the Fermi level are averaged over about 0.1 eV, so beside a steep edge they take in its tail.", "The rest of the states lies in shells that aren't named, such as most elements' outer s, or in no orbital, as between the atoms. Most metals' empty p shells aren't projected on, so their neighbours' counts and shares take in part of that weight.", "These states are calculated without spin–orbit coupling, which would split Hf 5d."], "caution": "The crystal's structure or ground state is in some doubt; see the notes after the results.", "structure": {"cell": {"a": 5.184, "c": 12.441}, "sites": [["Hf", "6c", 0, 0, 0.375], ["V", "9d", 0.5, 0, 0.5], ["Ru", "3a", 0, 0, 0]], "relaxed_in": "r²SCAN", "starting_structure": "a calculated one from the Alexandria database"}, "values": {"filled_shells": {"Hf 5d": {"electrons_per_atom": 3.1, "centre_eV": -1.45, "lower_mark_eV": -3.6, "upper_mark_eV": -0.3}, "V 3d": {"electrons_per_atom": 3.9, "centre_eV": -1.23, "lower_mark_eV": -3.3, "upper_mark_eV": -0.2}, "Ru 4d": {"electrons_per_atom": 7.3, "centre_eV": -2.78, "lower_mark_eV": -3.9, "upper_mark_eV": -1.5}}, "states_at_the_fermi_level_per_eV_per_atom": 0.78, "mean_states_per_eV_per_atom_in_ranges_from_the_fermi_level": {"−1.5 to 0 eV": 1.56, "−0.3 to 0 eV": 1.59, "0 to 0.3 eV": 0.46, "0 to 1.5 eV": 0.84}, "shares_at_the_fermi_level_percent": {"V 3d": 52, "Hf 5d": 27, "Ru 4d": 3, "the rest": 18}, "states_at_the_fermi_level_per_eV_per_atom_of_its_element": {"Hf 5d": 0.63, "V 3d": 0.81, "Ru 4d": 0.16}}, "ground_state": {"method": "r²SCAN", "program": "our DFT code", "energy_above_hull_meV_per_atom": 0, "magnetic_order": "none"}, "notes_on_the_results": {"notes": ["Within 1.5 eV of the Fermi level the density of states, per eV and atom and averaged over about 0.1 eV, is highest (2.15) at −0.55 eV. It stays above half of that from −0.88 to −0.03 eV. Within 1.5 eV of the Fermi level it is lowest (0.38) at +0.30 eV.", "The remaining notes are on the crystal's structure and ground state.", "Learned potentials relaxed some other structures of this formula and put them higher, and DFT didn't calculate them, so one may still be lower."]}, "run_times": {"this_property": ["Our DFT code, r²SCAN single point with density of states (6 atoms, 9×9×9 k-mesh, 16×16×16 k-mesh for the density of states): 15 s on 16 vCPUs (AMD EPYC)."]}}